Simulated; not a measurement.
{"formula": "Hf2Ni2AlBi", "space_group": "I-42d", "property": "band gap under pressure", "method": {"name": "r²SCAN, from cells of slightly less and more volume with the shape and atoms relaxed, at 0 K", "program": "dft", "known_error": "In our tests of r²SCAN on nine mostly stiff crystals without moments, the gap's dE/d ln V was on average 1.0 eV from the measured one and its dE/dP 7 meV per GPa, though a soft crystal's error per GPa can be many times that."}, "notes": ["The slopes leave out spin–orbit coupling, which can change them.", "The remaining notes are on the crystal's structure and ground state.", "Without spin–orbit coupling, the gap in r²SCAN of a compound of Pb, Bi or Po can be far wider than the real one, as it is in PbTe and Bi₂Te₃."], "caution": "Some of these results are doubtful; see the notes after them.", "values": {"gap_slope_with_pressure_meV_per_GPa": 7.6, "gap_slope_with_log_volume_eV": -0.98, "least_direct_gap_slope_with_log_volume_eV": -0.98, "hydrostatic_bulk_modulus_GPa": 130}, "structure": {"cell": {"a": 6.054, "c": 12.095}, "sites": [["Hf", "8c", 0, 0, 0.242], ["Ni", "8d", 0.2377, 0.25, 0.125], ["Al", "4a", 0, 0, 0], ["Bi", "4b", 0, 0, 0.5]], "relaxed_in": "r²SCAN", "starting_structure": "a calculated one from the Open Quantum Materials Database"}, "ground_state": {"method": "r²SCAN", "program": "dft", "energy_above_hull_meV_per_atom": 4, "band_gap_eV": 0.55, "band_gap_with_spin_orbit_eV": 0.49, "magnetic_order": "none"}, "notes_on_the_results": {"notes": ["With 2% less and more volume (steps of 0.02 in ln V), and the shape and atoms relaxed, the pressure changes by +2.71 and −2.48 GPa, which is a bulk modulus of 130 GPa. Each 1% of volume changes a by 0.33% and c by 0.35%.", "The r²SCAN gap changes by +20 meV when squeezed and by −20 meV when stretched, so dE/d ln V is −0.98 eV and dE/dP is 7.6 meV per GPa.", "The gap stays direct, so the least direct gap has nearly the same slope.", "A slope of under 1 eV in the volume is within the method's error, so even its sign is unsure."]}, "run_times": {"this_property": ["r²SCAN relaxation in a fixed cell, 5 runs (12 atoms, 200 k-points): from 11 s (1 step) to 19 s (3 steps) on 16 vCPUs (AMD EPYC), summing to 77 s.", "r²SCAN single point with band energies, 3 runs (12 atoms, 5×5×5 k-mesh): from 26 s (bands at 37 k-points) to 31 s (bands at 31 k-points) on 4 vCPUs (AMD EPYC), summing to 85 s.", "Together these used 26 vCPU-minutes."]}}